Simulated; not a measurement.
{"formula": "Gd2S3", "space_group": "Pnma", "property": "a calculation that gave no result", "of": {"calculation": "magnetocrystalline anisotropy", "settings": {"functional": "r2SCAN", "self-consistent": true}}, "method": {"name": "magnetocrystalline anisotropy, for the crystal as relaxed in r²SCAN", "program": "dft"}, "notes": ["The remaining notes are on the crystal's structure and ground state.", "r²SCAN can choose the wrong magnetic order, or give one to a crystal that really has none."], "structure": {"cell": {"a": 7.373, "b": 3.939, "c": 15.319}, "sites": [["Gd", "4c", 0.1412, 0.25, 0.2048], ["Gd", "4c", 0.2657, 0.25, 0.9572], ["S", "4c", 0.0107, 0.25, 0.3922], ["S", "4c", 0.1504, 0.25, 0.7813], ["S", "4c", 0.3754, 0.25, 0.5677]], "relaxed_in": "r²SCAN", "starting_structure": "a measured one from the Crystallography Open Database"}, "ground_state": {"method": "r²SCAN", "program": "dft", "energy_above_hull_meV_per_atom": 0, "magnetic_order": "antiferromagnetic"}, "notes_on_the_results": {"notes": ["The anisotropy is not settled, since the spins' response to spin–orbit coupling comes out unstable. An unstable response may be the method's fault, or the calculated collinear order may be no minimum.", "The remaining notes are on the crystal's structure and ground state.", "At its size, the gap in r²SCAN is typically 20 to 40% too narrow, by our tests, and can be under half the real one."]}, "run_times": {"this_calculation": ["r²SCAN single point with force-theorem magnetic anisotropy, stopped by an error, 3 runs (20 atoms, 30 k-points, spin-polarised): 99 s to 3.1 min each on 16 vCPUs (AMD EPYC), summing to 6.8 min."]}}